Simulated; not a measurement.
{"formula": "Zn2SnO4", "space_group": "Imma", "property": "point defect", "of": {"defect": "Sn on Zn's site", "site": ["Zn", "4c", 0.25, 0.25, 0.25]}, "method": {"name": "r²SCAN supercell at one k-point, searched from several starting structures in PBEsol, relaxed in VASP, given its energies by single points in our DFT code, corrected for its size, and set against HSE06's band edges", "program": "VASP 6.6.1 for the supercells' structures, with our DFT code for their energies, our DFT code for the band edges and the permittivity, and pydefect 0.10.1 for the correction", "known_error": "This sort of defect wasn't checked systematically, but donors' levels deeper than 0.1 eV were 0.4 eV from measured ones on average, and anion vacancies' 0.6 eV; formation energies were 0.5 eV off for Schottky and Frenkel pairs, nearly all in halides, and a like calculation of neutral oxygen vacancies was 0.8 eV off. All those tests but the oxygen vacancies' had VASP's energies for the supercells, and not our DFT code's. The cells weren't relaxed again in our DFT code, which would usually change the energies only slightly."}, "notes": ["Charges from +2 to 0 were calculated, in a supercell of 84 atoms whose images lie 10.5 Å apart. There, at one mean-value k-point, away from Γ, VASP relaxed nine defect structures with PBEsol, and then, with r²SCAN, the best at each charge that the defect held. A relaxation stops, often at its first step in the second functional, once it is predicted to gain under 4 meV more in the first or 8 meV in the second, and that gain is counted. One that runs out of steps may have up to 50 meV left. The size correction (after Kumagai and Oba) uses a static permittivity of 10.7 to 11.2 by axis. Of two sites it is on the one that is lowest at a charge of +2, by 0.85 eV in PBEsol. Its other charges were started only there, and on another site its levels may differ.", "The remaining notes are on the crystal's structure and ground state.", "The gap of an oxide of Zn, Cd, In or tetravalent Sn in r²SCAN is often half the real one."], "caution": "Some of these results are doubtful; see the notes after them.", "structure": {"cell": {"a": 5.996, "b": 6.236, "c": 8.672}, "sites": [["Zn", "4c", 0.25, 0.25, 0.25], ["Zn", "4e", 0, 0.25, 0.641], ["Sn", "4a", 0, 0, 0], ["O", "8h", 0, 0.0168, 0.2348], ["O", "8i", 0.2332, 0.25, 0.0008]], "relaxed_in": "r²SCAN", "starting_structure": "a calculated one from the Materials Project"}, "values": {"host_band_gap_eV": 2.82, "stable_charges": [2, 1, 0], "further_charges_may_be_stable": true, "transition_levels": [{"charges": "+2/+1", "above_valence_band_eV": 2.71, "below_conduction_band_eV": 0.11, "kind": "shallow donor"}, {"charges": "+1/0", "above_valence_band_eV": 2.79, "below_conduction_band_eV": 0.03, "kind": "shallow donor"}], "formation_energy_with_fermi_level_at_valence_band_top_eV": {"+2": -4.35, "+1": -1.64, "0": 1.14}, "formation_energy_with_fermi_level_in_mid_gap_eV": -1.53, "growth_for_these_energies": {"favours_the_defect": "most", "chemical_potentials_from_elements_at_0_K_eV": {"Sn": 0.0, "Zn": -0.47}, "in_equilibrium_with": ["the phases into which the crystal would decompose, in its place", "elemental Sn", "solid SnO₂ from the Materials Project"]}, "opposite_growth": {"chemical_potentials_from_elements_at_0_K_eV": {"Sn": -3.41, "Zn": -2.17}, "in_equilibrium_with": ["the phases into which the crystal would decompose, in its place", "O₂ gas at 1000 K and 1 bar", "solid ZnO from the Materials Project"], "adds_to_formation_energy_eV": 1.7}}, "ground_state": {"method": "r²SCAN", "program": "our DFT code", "energy_above_hull_meV_per_atom": 19, "magnetic_order": "none"}, "notes_on_the_results": {"notes": ["Aligned by the mean electrostatic potential, HSE06's valence-band top lies 0.95 eV below r²SCAN's, and its conduction-band bottom 0.29 eV above r²SCAN's, whose gap is 1.58 eV with the supercell's settings. These values leave out spin–orbit coupling, which hardly changes the ground state's gap. Unless it is said below, a deep level stays put while those edges move, so its depth changes by that edge's shift.", "The formation energies and levels are from single points in our DFT code with r²SCAN, at the same k-point, on the structures that VASP relaxed: the perfect cell's and the defect's at a charge of +2. The elements' energies are our DFT code's too, as the chemical potentials are. The structures, the spins, the orbitals that decide which states count and the band masses are VASP's. So are r²SCAN's own gap and band edges above.", "The level (+2/+1) is shallow: no deeper state of its electron was found by a search that began in PBEsol, and a hydrogen-like model with a calculated band mass of 0.25 free-electron masses binds it by roughly 0.11 eV. The level (+1/0) is shallow: no deeper state of its electron was found by a search that began in PBEsol, and a hydrogen-like model with a calculated band mass of 0.25 free-electron masses binds it by roughly 0.029 eV.", "At a charge of +2, it has 6 O at 2.05 to 2.10 Å, where Zn had 6 O at 2.09 to 2.16 Å.", "These energies put the crystal 19 meV per atom above its competing phases of other formulas, which is within the functional's error, so it is taken as level with them, which narrows the chemical potentials' range or fixes them.", "No run was made at a negative charge, since the search stops where PBEsol shows no level of the defect's own for more electrons, so such a state isn't ruled out.", "O₂ is taken as no richer than at 1000 K and 1 bar, and all else is at 0 K. With the Fermi level less than 2.17 eV above the valence-band top its energy is below zero, so it would form until it had pushed the Fermi level back.", "Only the nearest neighbours are listed, so longer bonds may be left out. HSE06 often makes so wide a gap too narrow, by a few tenths of an eV or, in the widest, by over 2 eV, so levels may lie further from one edge or both than is given, and one just inside the true gap may be missed. The edges' error also passes into the formation energies of charged states, and of those with a shallow or localised carrier.", "The remaining notes are on the crystal's structure and ground state.", "Learned potentials relaxed some other structures of this formula and put them higher, and DFT didn't calculate them, so one may still be lower."]}, "run_times": {"this_property": ["Our DFT code, r²SCAN single point, 3 runs: from 7 s (14 atoms, 4×4×4 k-mesh) to 26 s (84 atoms, 1 k-point, charged cell) on 4 vCPUs, summing to 58 s.", "Our DFT code, HSE06 single point (14 atoms, 4×4×4 k-mesh): 36 s on 16 vCPUs (AMD EPYC).", "Our DFT code, r²SCAN single point with band energies (14 atoms, 5×5×5 k-mesh, bands at 4 k-points): 9 s on 4 vCPUs (AMD EPYC).", "Our DFT code, r²SCAN DFPT Γ-point phonons, permittivity and Born charges with their ground state (14 atoms, 5×5×5 k-mesh, further k-points of its own for the field's response): 59 s on 16 vCPUs (AMD EPYC).", "pydefect, finite-size charge corrections, 7 runs: 2 to 3 s each on 4 vCPUs (AMD EPYC), summing to 16 s.", "Its runs, timed or not, include those on the perfect crystal, and any on an element, but not those behind its hull of competing phases."]}}